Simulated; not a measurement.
{"formula": "CeHf3O8", "space_group": "P-1", "property": "surface energy and band edges", "of": {"face": "(1 0 2)", "termination": "CeHfO6, with 2 Hf at 0.26 Å beneath it as cut"}, "method": {"name": "r²SCAN on a slab, with HSE06 for the band edges that are marked so", "program": "dft", "known_error": "In our tests on ten faces, ionisation energies were on average 0.4 eV off in HSE06 and 0.8 in r²SCAN, and up to 1.1 and 1.7 too low (MgO), and seven faces' affinities 0.3 and 0.4 eV off on average, and up to 0.9 and 1.2; the surface energy is untested."}, "notes": ["The band edges are the crystal's own, and leave out the face's states in the gap.", "The cut breaks 10.1 Hf–O (2.06 to 2.29 Å) and 5.1 Ce–O (2.30 to 2.35 Å) bonds per nm², for the two new faces together.", "The slab is bare and stoichiometric. A learned potential (PET-OMat) chose its cut and starting positions, from which r²SCAN relaxed it, with its middle held. A reconstruction may have been missed.", "The values leave out spin–orbit coupling.", "The remaining notes are on the crystal's structure and ground state.", "The gap in r²SCAN is typically 20 to 30% too narrow, by our tests."], "caution": "Some of these results are doubtful; see the notes after them.", "structure": {"cell": {"a": 5.239, "b": 5.429, "c": 10.404, "alpha": 89.47, "beta": 88.98, "gamma": 82.34}, "sites": [["Ce", "2i", 0.2369, 0.2131, 0.2633], ["Hf", "2i", 0.2225, 0.7101, 0.4822], ["Hf", "2i", 0.2289, 0.2222, 0.7698], ["Hf", "2i", 0.2333, 0.7095, 0.9865], ["O", "2i", 0.0119, 0.4838, 0.1216], ["O", "2i", 0.0455, 0.9601, 0.1212], ["O", "2i", 0.0505, 0.465, 0.6238], ["O", "2i", 0.065, 0.9808, 0.6203], ["O", "2i", 0.4281, 0.9067, 0.8629], ["O", "2i", 0.4434, 0.8539, 0.3464], ["O", "2i", 0.4483, 0.3687, 0.4094], ["O", "2i", 0.4683, 0.3985, 0.8906]], "relaxed_in": "r²SCAN", "starting_structure": "an ordered model of a disordered alloy, made by putting other elements into a structure from the Materials Project or the Crystallography Open Database and relaxing it with the learned potential PET-OMat", "slab": {"atoms": 120, "thickness_A": 18.5, "surface_cell": {"a": 5.43, "b": 14.63, "gamma": 95.1}}}, "values": {"surface_energy_J_per_m2": 1.29, "ionisation_energy_eV": 6.16, "electron_affinity_eV": 3.77, "ionisation_energy_hse06_eV": 6.82, "electron_affinity_hse06_eV": 2.89, "gap_at_face_eV": 1.94, "filled_surface_states_above_valence_top_eV": 0.17, "empty_surface_states_below_conduction_bottom_eV": 0.29, "tensile_surface_stress_averaged_over_directions_N_per_m": 1.8, "outer_atoms_move_out_from_slab_middle_A": {"Hf": -0.26, "Ce": -0.05, "O": {"least": -0.21, "greatest": 0.05}}}, "ground_state": {"method": "r²SCAN", "program": "dft", "energy_above_hull_meV_per_atom": 62, "magnetic_order": "none"}, "notes_on_the_results": {"notes": ["The surface stress isn't converged with thickness: a thinner slab gives 1.4 N/m."]}, "run_times": {"this_property": ["The learned potential PET-OMat, first guess at the structure, which DFT may not use (24 atoms): 11 s on 4 vCPUs (AMD EPYC).", "The learned potential PET-OMat, screening and relaxations of candidate slabs, 3 runs (at most 128 atoms): from 91 s (1 face) to 6.2 min (18 faces) on 16 vCPUs (AMD EPYC), summing to 9.7 min.", "r²SCAN relaxation in a fixed cell, 5 runs (cell with vacuum): from 2.7 min (48 atoms, 8 k-points, 7 steps) to 32 min (96 atoms, 6 k-points, 15 steps) on 16 vCPUs, summing to 71 min.", "r²SCAN single point, 9 runs: from 13 s (24 atoms, 48 k-points) to 7.0 min (120 atoms, 8 k-points, cell with vacuum) on 16 vCPUs, summing to 17 min.", "r²SCAN single point (24 atoms, 40 k-points): 31 s on 4 vCPUs (AMD EPYC).", "r²SCAN single point with band energies, 3 runs: from 14 s (24 atoms, 50 k-points, bands at 1 k-point) to 15 min (120 atoms, 8 k-points, bands at 22 k-points, cell with vacuum) on 16 vCPUs (AMD EPYC), summing to 18 min.", "r²SCAN single point with band energies (24 atoms, 24 k-points, bands at 1 k-point): 25 s on 4 vCPUs (AMD EPYC).", "HSE06 single point with band energies (24 atoms, 50 k-points, bands at 3 k-points): 6.2 min on 16 vCPUs (AMD EPYC).", "HSE06 single point (72 atoms, 3 k-points, cell with vacuum): 8.3 min on 32 vCPUs (AMD EPYC).", "HSE06 single point (48 atoms, 6 k-points, cell with vacuum): 24 min on 16 vCPUs (AMD EPYC).", "Together these used 44 vCPU-hours.", "These runs were for 3 cuts of its faces together."]}}